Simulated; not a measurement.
{"formula": "CaAu3Sb2", "space_group": "Immm", "property": "electric field gradients and quadrupole couplings", "method": {"name": "r²SCAN", "program": "dft", "known_error": "These runs use's own PAW data, which differ from the ground state's."}, "notes": ["The gradients are for atoms at rest. Vzz is the tensor's principal value of largest size. A coupling is the size of eQVzz/h, for the isotope's tabulated quadrupole moment Q (Stone, IAEA, INDC(NDS)-0833, 2021). A site's number counts its element's sites in the structure's order.", "Spin–orbit coupling is left out, which can move the gradients at and beside Au and Sb. In our tests it moved some heavy elements' by next to nothing, and Bi's in Bi₂Se₃ by over half."], "caution": "Some of these results are doubtful; see the notes after them.", "structure": {"cell": {"a": 5.051, "b": 7.429, "c": 14.718}, "sites": [["Ca", "4i", 0, 0, 0.1367], ["Au", "4g", 0, 0.3131, 0], ["Au", "8l", 0, 0.2173, 0.3095], ["Sb", "4h", 0, 0.3038, 0.5], ["Sb", "4j", 0.5, 0, 0.3182]], "relaxed_in": "r²SCAN", "starting_structure": "a calculated one from the Alexandria database"}, "values": {"sites": {"Ca": {"Vzz_1e21_V_per_m2": 2.02, "asymmetry": 0.29, "isotope": "43Ca", "quadrupole_coupling_size_MHz": 2.0, "highest_NQR_line_MHz": 0.424}, "Au1": {"Vzz_1e21_V_per_m2": 16.2, "asymmetry": 0.3, "Vzz_axis": "along c", "isotope": "197Au", "quadrupole_coupling_size_MHz": 215, "highest_NQR_line_MHz": 109}, "Au2": {"Vzz_1e21_V_per_m2": -4.96, "asymmetry": 0.2, "Vzz_axis": "towards a neighbouring Sb", "isotope": "197Au", "quadrupole_coupling_size_MHz": 65.7, "highest_NQR_line_MHz": 33.1}, "Sb1": {"Vzz_1e21_V_per_m2": 17.1, "asymmetry": 0.03, "isotope": "121Sb", "quadrupole_coupling_size_MHz": 224, "highest_NQR_line_MHz": 67.3}, "Sb2": {"Vzz_1e21_V_per_m2": -6.01, "asymmetry": 0.38, "isotope": "121Sb", "quadrupole_coupling_size_MHz": 78.9, "highest_NQR_line_MHz": 23.0}}}, "ground_state": {"method": "r²SCAN", "program": "dft", "energy_above_hull_meV_per_atom": 75, "magnetic_order": "none"}, "notes_on_the_results": {"notes": ["By Löwdin's projections in the DFT code, Au1's d orbitals hold 9.69 electrons, and dxy + dx²−y² − (dxz + dyz)/2 − dz² is −0.03, with z along the axis of Vzz; Au2's d orbitals hold 9.72 electrons, and dxy + dx²−y² − (dxz + dyz)/2 − dz² is +0.01, with z along the axis of Vzz. These counts move charge from anions to cations, so they compare only between sites with like neighbours, and to about 0.03 electron. A positive imbalance makes Vzz more positive, but uneven p orbitals, which aren't counted, often outweigh it.", "The gradient at Au1 and Au2 is less sure than the known error says. Those of linear gold(I) were 11 to 38% too small, and those of square-planar gold(III) up to 1.9 mm/s off, most of all where the measured one is near zero.", "At Ca, Sb1 and Sb2, a coarser mesh of k-points may change the gradient by up to a quarter, or by 0.04 × 10²¹ V/m² where it is small."]}, "run_times": {"this_property": ["r²SCAN single point with electric field gradients (12 atoms, 648 k-points): 92 s on 4 vCPUs (Intel Xeon).", "r²SCAN single point with electric field gradients on a coarser k-mesh as a check (12 atoms, 320 k-points): 44 s on 4 vCPUs (Intel Xeon).", "r²SCAN single point (12 atoms, 320 k-points): 16 s on 16 vCPUs (AMD EPYC).", "Together these used 13 vCPU-minutes."]}}